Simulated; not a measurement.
{"formula": "BaCu9Si4", "space_group": "I4/mcm", "property": "Raman spectrum", "method": {"name": "harmonic modes at Γ, from force constants by perturbation theory in r²SCAN", "program": "The DFT code, with our own scripts for the modes and their symmetries", "known_error": "In our tests on 8 metals, half of 23 measured Raman lines were met within 2.1%, but three were 13 to 15% off."}, "notes": ["Only a few kinds of bond are examined in naming a mode's motion, so it may also stretch others.", "The lines' areas aren't calculated.", "The k-points can move a metal's low modes far: in our tests a denser mesh raised one by half in one metal, and made a large imaginary one real in another."], "caution": "Some of these results are doubtful; see the notes after them.", "values": {"lines_allowed_by_symmetry": 25, "strongest_line_cm-1": null, "strongest_line_percent_of_area": null, "strongest_line_efficiency_1e-9_per_cm_per_sr": null, "total_efficiency_1e-9_per_cm_per_sr": null, "lines": [{"frequency_cm-1": 99, "symmetry": "Eg", "kinetic_energy_and_motion": "Cu 80%, Ba 18%"}, {"frequency_cm-1": 110, "symmetry": "Eg", "kinetic_energy_and_motion": "Ba 53%, Cu 45%"}, {"frequency_cm-1": 118, "symmetry": "B1g", "kinetic_energy_and_motion": "Cu 98%"}, {"frequency_cm-1": 122, "symmetry": "B2g", "kinetic_energy_and_motion": "Cu 99%"}, {"frequency_cm-1": 124, "symmetry": "A1g", "kinetic_energy_and_motion": "Cu 92%"}, {"frequency_cm-1": 130, "symmetry": "Eg", "kinetic_energy_and_motion": "Cu 96%"}, {"frequency_cm-1": 135, "symmetry": "Eg", "kinetic_energy_and_motion": "Cu 81%"}, {"frequency_cm-1": 142, "symmetry": "B2g", "kinetic_energy_and_motion": "Cu 94%"}, {"frequency_cm-1": 142, "symmetry": "A1g", "kinetic_energy_and_motion": "Cu 98%"}, {"frequency_cm-1": 162, "symmetry": "B1g", "kinetic_energy_and_motion": "Cu 98%"}, {"frequency_cm-1": 163, "symmetry": "Eg", "kinetic_energy_and_motion": "Cu 87%"}, {"frequency_cm-1": 177, "symmetry": "B2g", "kinetic_energy_and_motion": "Cu 92%"}, {"frequency_cm-1": 182, "symmetry": "B1g", "kinetic_energy_and_motion": "Cu 66%, Si 34%"}, {"frequency_cm-1": 191, "symmetry": "Eg", "kinetic_energy_and_motion": "Cu 83%, Si 16%"}, {"frequency_cm-1": 201, "symmetry": "A1g", "kinetic_energy_and_motion": "Cu 96%"}, {"frequency_cm-1": 212, "symmetry": "B2g", "kinetic_energy_and_motion": "Cu 95%"}, {"frequency_cm-1": 229, "symmetry": "Eg", "kinetic_energy_and_motion": "Si 95%; stretches Cu–Si"}, {"frequency_cm-1": 232, "symmetry": "A1g", "kinetic_energy_and_motion": "Cu 96%"}, {"frequency_cm-1": 270, "symmetry": "B1g", "kinetic_energy_and_motion": "Si 62%, Cu 38%; stretches Cu–Si"}, {"frequency_cm-1": 273, "symmetry": "Eg", "kinetic_energy_and_motion": "Si 82%, Cu 16%; stretches Cu–Si"}, {"frequency_cm-1": 305, "symmetry": "Eg", "kinetic_energy_and_motion": "Si 92%; stretches Cu–Si"}, {"frequency_cm-1": 310, "symmetry": "A1g", "kinetic_energy_and_motion": "Si 84%, Cu 16%; stretches Cu–Si"}, {"frequency_cm-1": 322, "symmetry": "B2g", "kinetic_energy_and_motion": "Si 82%, Cu 18%; stretches Cu–Si"}, {"frequency_cm-1": 328, "symmetry": "B2g", "kinetic_energy_and_motion": "Si 98%; stretches Cu–Si"}, {"frequency_cm-1": 333, "symmetry": "A1g", "kinetic_energy_and_motion": "Si 97%; stretches Cu–Si"}], "optical_modes_by_where_symmetry_allows_them": {"Raman": "6A1g + 4B1g + 6B2g + 9Eg", "infrared": "6A2u + 12Eu", "neither Raman nor infrared": "3A1u + 5A2g + 6B1u + 3B2u"}}, "structure": {"cell": {"a": 8.157, "c": 11.643}, "sites": [["Ba", "4a", 0, 0, 0.25], ["Cu", "4d", 0, 0.5, 0], ["Cu", "16k", 0.0641, 0.2056, 0], ["Cu", "16l", 0.1215, 0.6215, 0.3184], ["Si", "16l", 0.1754, 0.6754, 0.1146]], "relaxed_in": "r²SCAN", "starting_structure": "a measured one from the Crystallography Open Database"}, "ground_state": {"method": "r²SCAN", "program": "dft", "energy_above_hull_meV_per_atom": 0, "magnetic_order": "none"}, "notes_on_the_results": {"notes": ["In r²SCAN the crystal has no gap, so any laser would be in resonance.", "A separate calculation of its harmonic spectrum, by frozen waves, found no imaginary mode at its own wavevectors."]}, "run_times": {"this_property": ["r²SCAN DFPT Γ-point phonons with their ground state (28 atoms, 6×6×6 k-mesh): 4.0 h on 16 vCPUs (Intel Xeon)."]}}